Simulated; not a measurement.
{"formula": "K3Ra2UO6", "space_group": "C2/m", "property": "electric field gradients and quadrupole couplings", "method": {"name": "r²SCAN+U (U = 1 eV on uranium)", "program": "dft", "known_error": "In our tests on 74 crystals, none a known magnet or with a U, 83 quadrupole couplings lay typically 10% from the measured ones, but small ones can be far off, and in four salts with nearly degenerate d orbitals Fe's Mössbauer splittings were mostly 1.6 to 3 times too large."}, "notes": ["The gradients are for atoms at rest. Vzz is the tensor's principal value of largest size. A coupling is the size of eQVzz/h, for the isotope's tabulated quadrupole moment Q (Stone, IAEA, INDC(NDS)-0833, 2021). A site's number counts its element's sites in the structure's order.", "Spin–orbit coupling is left out, which can move the gradients at and beside U. In our tests it moved some heavy elements' by next to nothing, and Bi's in Bi₂Se₃ by over half.", "We haven't compared a gradient at Ra with measurement, so the known error doesn't cover it.", "The gradients are those of the magnetic state, whose order, uneven filling of the orbitals or slight distortion can give a site a gradient or an asymmetry that the structure's symmetry forbids. Where it makes a site's atoms differ, the largest is given. An NQR line leaves out the hyperfine field of that order, which would split it.", "The remaining notes are on the crystal's structure and ground state.", "Nearly all the compounds of Ra from which the hull is built are copies of like elements' compounds, so a missing competing phase is likelier than usual.", "The ground state's moments on uranium are the spins alone, without the orbital moments that spin–orbit coupling brings. The real moments on uranium, and their order, may be quite different, or they may vanish.", "In our tests on UO₂, CeO₂ and CeF₃, the gap in r²SCAN+U was about 1 to 3 eV too narrow (against the measured gaps in Chen and Kaltsoyannis, J. Phys. Chem. C 126, 11426, 2022; Lukens et al., Chemical Science, 2023; and Itoh et al., Journal of Luminescence, 2009).", "With spin–orbit coupling a gap in r²SCAN+U is usually too narrow, so it needn't be nearer the real one than the gap without.", "r²SCAN+U can choose the wrong magnetic order, or give one to a crystal that really has none."], "caution": "The crystal's structure or ground state is in some doubt; see the notes after the results.", "structure": {"cell": {"a": 6.701, "b": 11.711, "c": 6.58, "beta": 109.97}, "sites": [["K", "2a", 0, 0, 0], ["K", "4g", 0, 0.3476, 0], ["Ra", "4h", 0, 0.1679, 0.5], ["U", "2d", 0, 0.5, 0.5], ["O", "4i", 0.2916, 0, 0.6933], ["O", "8j", 0.2005, 0.3659, 0.7005]], "relaxed_in": "r²SCAN+U (U = 1 eV on uranium)", "starting_structure": "a guess, made by putting other elements into another crystal's structure, with its cell estimated from like compounds, by learned potentials and a fit to DFT's volumes"}, "values": {"sites": {"K1": {"Vzz_1e21_V_per_m2": -5.04, "asymmetry": 0.72, "Vzz_axis": "at 35° to its shortest bond (to O)", "isotope": "39K", "quadrupole_coupling_size_MHz": 7.35, "highest_NQR_line_MHz": 3.98}, "K2": {"Vzz_1e21_V_per_m2": -3.51, "asymmetry": 0.21, "Vzz_axis": "at 63° to its shortest bond (to O)", "isotope": "39K", "quadrupole_coupling_size_MHz": 5.12, "highest_NQR_line_MHz": 2.58}, "Ra": {"Vzz_1e21_V_per_m2": 42.4, "asymmetry": 0.19}, "U": {"Vzz_1e21_V_per_m2": null}, "O1": {"Vzz_1e21_V_per_m2": 1.25, "asymmetry": 0.46, "isotope": "17O", "quadrupole_coupling_size_MHz": 0.776, "highest_NQR_line_MHz": 0.224}, "O2": {"Vzz_1e21_V_per_m2": 1.48, "asymmetry": 0.26, "isotope": "17O", "quadrupole_coupling_size_MHz": 0.916, "highest_NQR_line_MHz": 0.271}}}, "ground_state": {"method": "r²SCAN+U", "program": "dft", "energy_above_hull_meV_per_atom": 0, "magnetic_order": "ferromagnetic", "kind_of_order_is_decided_in_this_method": false}, "notes_on_the_results": {"notes": ["In 10²¹ V/m², Vzz comes out as +11.9 (asymmetry 0.28) at U. That isn't given as a value, since the f shell may be partly filled, and this calculation can't be relied on for which of its orbitals are filled.", "The remaining notes are on the crystal's structure and ground state.", "The magnetic order is undecided, since the lowest states are too close to rank with confidence.", "The electrons with a U may settle in several states, and this is the lowest that a search found in this cell."]}, "run_times": {"this_property": ["r²SCAN+U single point with electric field gradients (12 atoms, 192 k-points, spin-polarised): 44 s on 16 vCPUs (Intel Xeon)."]}}